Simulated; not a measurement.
{"formula": "Zr2O", "space_group": "P4_2/mnm", "property": "band gap", "method": {"name": "HSE06, without phonons or spin–orbit coupling", "program": "dft", "known_error": "In our tests HSE06 closed several narrow gaps, of up to 0.3 eV, and an optical one of 0.75 eV. A zero can also be false where the real crystal has a lower symmetry."}, "notes": ["The calculation keeps the crystal's symmetry, so it could miss a gap that needs orbitals or charges to order, or atoms to pair."], "values": {"band_gap_eV": 0.0}, "structure": {"cell": {"a": 5.406, "c": 3.29}, "sites": [["Zr", "4f", 0.2889, 0.2889, 0], ["O", "2a", 0, 0, 0]], "relaxed_in": "r²SCAN", "starting_structure": "a calculated one from the Alexandria database"}, "ground_state": {"method": "r²SCAN", "program": "dft", "energy_above_hull_meV_per_atom": 58, "band_gap_eV": 0.0, "magnetic_order": "none"}, "notes_on_the_results": {"notes": ["The remaining notes are on the crystal's structure and ground state.", "The crystal lies 58 meV per atom above another structure of this formula, one from OQMD in space group P-31m."]}, "run_times": {"this_property": ["HSE06 single point with band energies (6 atoms, 200 k-points, bands at 9 k-points): 16 s on 16 vCPUs (AMD EPYC)."]}}